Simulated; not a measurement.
{"formula": "Pr3RuO7", "space_group": "Amm2", "property": "surface energy and band edges", "of": {"face": "(1 1 0)", "terminations": ["O, with O at 0.52 Å and O at 0.82 Å beneath it as cut", "O, with O at 0.30 Å and O at 0.52 Å beneath it as cut"]}, "method": {"name": "r²SCAN on a slab", "program": "our DFT code"}, "notes": ["The cut breaks 13.9 Pr–O (2.39 to 2.59 Å) and 2.0 Ru–O (1.98 to 1.99 Å) bonds per nm², for the two new faces together.", "The slab's two sides differ, so its energy and stress are their means, and any pair of numbers is in the order of the terminations.", "The slab is bare and stoichiometric. A learned potential (PET-OMat) chose its cut and starting positions, from which r²SCAN relaxed it, with its middle held.", "The remaining notes are on the crystal's structure and ground state.", "Pr is calculated as trivalent, with its 4f electrons held in the core, so their moment and levels are left out. Its PAW file is pslibrary's, regenerated with an added f projector that was set by agreement with VASP.", "Pr's filled 4f level can really lie above the anions' bands, and narrow the gap greatly.", "r²SCAN can choose the wrong magnetic order, or give one to a crystal that really has none."], "caution": "The crystal's structure or ground state is in some doubt; see the notes after the results.", "values": {"mean_surface_energy_J_per_m2": null, "ionisation_energy_eV": null, "electron_affinity_eV": null}, "structure": {"cell": {"a": 7.563, "b": 11.047, "c": 7.537}, "sites": [["Pr", "4c", 0.2476, 0, 0], ["Pr", "4d", 0, 0.2177, 0.3402], ["Pr", "4e", 0.5, 0.2241, 0.7189], ["Ru", "4c", 0.2515, 0, 0.533], ["O", "2a", 0, 0, 0.4578], ["O", "2b", 0.5, 0, 0.6184], ["O", "4d", 0, 0.1329, 0.058], ["O", "4e", 0.5, 0.1306, 0], ["O", "8f", 0.2107, 0.124, 0.7196], ["O", "8f", 0.2938, 0.1259, 0.3618]], "relaxed_in": "r²SCAN", "starting_structure": "a measured one from the Crystallography Open Database", "slab": {"atoms": 264, "thickness_A": 18.7, "surface_cell": {"a": 13.39, "b": 15.07, "gamma": 90.0}}}, "ground_state": {"method": "r²SCAN", "program": "our DFT code", "energy_above_hull_meV_per_atom": 0, "magnetic_order_without_4f_moments": "antiferromagnetic"}, "notes_on_the_results": {"notes": ["The slab, or the cell that it's set against, may not have kept the crystal's state of spins and orbitals, since the slab has under a quarter of that cell's gap. More than 3.5 Å below the face, neighbouring atoms move 0.7 Å against each other as the slab relaxes, so it may no longer be a piece of this crystal. So its figures are unreliable, and none is given as a value.", "The remaining notes are on the crystal's structure and ground state.", "The crystal's relaxation began in space group Cmcm with 22 atoms in the primitive cell, and didn't keep that symmetry.", "The pattern of the opposed spins is in doubt, since the order that was lowest in rougher runs seems to lack a change of structure by which the ground state gained.", "Without a U, the gap in r²SCAN of a compound with moments on an open d shell can be several times too narrow.", "The ground state leaves out spin–orbit coupling, which is strong on Ru, and can change or remove the moments, and with them the order and any gap."], "on_the_method": {"known_error": "None applies, since it gives no value."}}, "run_times": {"this_property": ["The learned potential PET-OMat, first guess at the structure, which DFT may not use (44 atoms): 14 s on 4 vCPUs (AMD EPYC).", "The learned potential PET-OMat, screening and relaxations of candidate slabs, 5 runs: from 89 s (at most 96 atoms, 1 face) to 9.8 min (at most 200 atoms, 8 faces) on 16 vCPUs, summing to 19 min.", "Our DFT code, r²SCAN single point, 22 runs (spin-polarised): from 31 s (44 atoms, 16 k-points) to 23 min (264 atoms, 6 k-points, cell with vacuum) on 16 vCPUs, summing to 2.2 h.", "Our DFT code, r²SCAN single point, 8 runs (spin-polarised): from 5.3 min (44 atoms, 378 k-points) to 84 min (264 atoms, 20 k-points, cell with vacuum) on 32 vCPUs, summing to 4.3 h.", "Our DFT code, r²SCAN relaxation in a fixed cell, 6 runs (spin-polarised, cell with vacuum): from 3.1 min (88 atoms, 6 k-points, 8 steps) to 11 min (176 atoms, 4 k-points, 10 steps) on 16 vCPUs (AMD EPYC), summing to 42 min.", "Our DFT code, r²SCAN relaxation in a fixed cell, 4 runs (spin-polarised, cell with vacuum): from 10 min (132 atoms, 24 k-points, 9 steps) to 73 min (264 atoms, 9 k-points, 8 steps) on 32 vCPUs, summing to 1.9 h.", "Our DFT code, r²SCAN single point with band energies, 2 runs (spin-polarised): 25 s (44 atoms, 12 k-points, bands at 1 k-point) and 8.2 min (132 atoms, 15 k-points, bands at 17 k-points, cell with vacuum) on 16 vCPUs (AMD EPYC).", "Our DFT code, r²SCAN single point with band energies, 3 runs (spin-polarised, cell with vacuum): from 28 min (264 atoms, 6 k-points, bands at 14 k-points) to 66 min (264 atoms, 20 k-points, bands at 14 k-points) on 32 vCPUs (Intel Xeon), summing to 2.1 h.", "Our DFT code, HSE06 single point with band energies (44 atoms, 12 k-points, bands at 3 k-points, spin-polarised): 9.3 min on 32 vCPUs (AMD EPYC).", "Our DFT code, HSE06 single point, unfinished (88 atoms, 6 k-points, spin-polarised, cell with vacuum): 8.3 h on 32 vCPUs (AMD EPYC).", "Together these used 591 vCPU-hours.", "These runs were for 7 cuts of its faces together."]}}